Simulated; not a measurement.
{"formula": "Sr2B5O9(OH)", "space_group": "P2_1/c", "property": "Bader charges", "method": {"name": "r²SCAN, with Bader's analysis of the density", "program": "our DFT code", "known_error": "In our tests on over 100 crystals, our DFT code's and VASP's mean charges of an element differed by 0.01 e in the median, and by about 0.3 e at most, in perchlorates, where our DFT code's match a calculation with all the electrons."}, "notes": ["Sites are numbered by element in the order of the structure's list, and are given only where an element's atoms differ by 0.05 e or more.", "A Bader charge is not an oxidation state: in a salt it's usually smaller, and in an alloy it also counts how the atoms share the space.", "Our own script averages the atoms' charges, and gives any maximum of the density on a bond between two like atoms of a non-metal or metalloid to those atoms.", "The remaining notes are on the crystal's structure and ground state.", "The gap in r²SCAN is typically 20 to 30% too narrow, by our tests."], "structure": {"cell": {"a": 6.493, "b": 8.415, "c": 14.206, "beta": 94.39}, "sites": [["Sr", "4e", 0.0211, 0.1581, 0.1087], ["Sr", "4e", 0.4517, 0.5018, 0.2262], ["H", "4e", 0.0863, 0.5135, 0.0634], ["B", "4e", 0.0342, 0.659, 0.6849], ["B", "4e", 0.0732, 0.0548, 0.3202], ["B", "4e", 0.3061, 0.2242, 0.8931], ["B", "4e", 0.3138, 0.6844, 0.5658], ["B", "4e", 0.4595, 0.2042, 0.0623], ["O", "4e", 0.0601, 0.6822, 0.2211], ["O", "4e", 0.0629, 0.045, 0.6198], ["O", "4e", 0.1192, 0.6474, 0.5854], ["O", "4e", 0.1459, 0.5445, 0.7447], ["O", "4e", 0.1823, 0.113, 0.8344], ["O", "4e", 0.2538, 0.1119, 0.3758], ["O", "4e", 0.298, 0.1852, 0.9947], ["O", "4e", 0.3409, 0.7083, 0.4706], ["O", "4e", 0.4303, 0.2132, 0.1537], ["O", "4e", 0.473, 0.7005, 0.6326]], "relaxed_in": "r²SCAN", "starting_structure": "a measured one from the Crystallography Open Database"}, "values": {"mean_charges_e": {"Sr": 1.69, "H": 0.56, "B": 2.43, "O": -1.61}, "charges_of_unlike_sites_e": {"O1": -1.64, "O2": -1.38, "O3": -1.63, "O4": -1.63, "O5": -1.63, "O6": -1.64, "O7": -1.64, "O8": -1.65, "O9": -1.61, "O10": -1.63}, "mean_basin_volumes_Å3": {"Sr": 16.9, "H": 3.4, "B": 1.4, "O": 14.8}}, "ground_state": {"method": "r²SCAN", "program": "our DFT code", "energy_above_hull_meV_per_atom": 0, "magnetic_order": "none"}, "run_times": {"this_property": ["Our DFT code, r²SCAN single point with Bader charges (72 atoms, 48 k-points): 55 s on 16 vCPUs (AMD EPYC)."]}}